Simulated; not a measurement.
{"material": "NiAl(110) on Mo₂C(110) (ζ-Fe₂N structure)", "family": "metal films on conducting carbides and nitrides", "design": {"metal": "NiAl(110)", "substrate": "Mo2C(110)"}, "interface": "NiAl(110) on Mo₂C(110) (ζ-Fe₂N structure)", "metal_structure": "caesium chloride", "model": "A clean film on a clean face, at 0 K. It is strained to a common cell with at least six of its atoms to a layer, and never to a smaller one or a multiple of that, even where the two lattices match, so it usually meets the face at many different sites. The work of adhesion is the work to part them, or twice the metal's surface energy if that is less. The contact angle follows from it by the Young–Dupré equation.", "method": "r²SCAN+rVV10 with PAW at 450 eV, in the DFT code. The learned potential PET-MAD searched for the face's reconstruction and the film's placing, and DFT relaxed the lowest that it found, with the ceramic's lower half held and the film's outer layers rigid. There is no dipole correction. Each material's crystal and surface energy, and an insulator's band edges, were calculated once beforehand, and aren't among this design's timed runs.", "check_against_measurements": {"summary": "The work of adhesion was compared with published wetting, mostly read at second hand (Samsonov 1980, Xiao 1996, Nicholas 1998, Frage 2002, and others). Nearly all is of liquid drops, whose works were divided by 0.78, the median ratio of the liquids' measured tensions to the calculated surface energies. Only six pairs on these crystals were scored, too few for a verdict. Changes between Ag, Cu, Co and Ni on TiN were 0.89 J/m² off, against 1.68 for predicting none. The one change of substrate was 2.7 J/m² off, against a single doubtful angle for Co on ZrN, so the least change is supported only for a change of metal. On TiN and TiC, Ag, Cu, Co and Sn came out 0.5 to 1.2 J/m² too high. Pairs that reacted in the laboratory or were disputed were left out, though some are allowed here, such as Co on TiC. The angle was not scored, and the height is unchecked. Those six are all on the rock salt structure. Two that were found later, Cu on Mo₂C and Ag on Ti₂SnC, were missed by 0.1 and 0.2 J/m². The second was calculated to wet fully, so its value is just twice silver's surface energy. The other structures are unchecked, as are films of Sb, Bi and compounds.", "properties": {"work of adhesion": {"bar": "missed, with an error in a change of 1.30 J/m² where at most 0.45 was allowed, on 4 independent changes where 8 were needed", "least_change_taken_as_resolved": "1.5 J/m²"}}}, "warnings": ["The film is perfectly ordered, and none of its elements is let gather at a face. Its contact angle is only formal."], "work_of_adhesion_J_per_m2": 3.5, "work_to_part_J_per_m2": 3.5, "work_to_part_before_sides_relax_J_per_m2": 4.21, "work_to_part_by_PET_MAD_J_per_m2": 2.86, "given_back_as_sides_relax_J_per_m2": {"film": 0.29, "ceramic": 0.42}, "contact_angle_degrees": 41, "metal_surface_energy_J_per_m2": 2.0, "ceramic_surface_energy_mean_of_both_faces_J_per_m2": 3.33, "first_layer_above_highest_ceramic_atom_angstrom": 1.87, "first_layer_to_nearest_ceramic_atom": {"Al–Mo": {"least_angstrom": 2.64, "mean_angstrom": 2.81, "film_atoms": 10, "film_atoms_near_the_least": 9, "near_means_within_angstrom": 0.35}, "Al–C": {"least_angstrom": 2.38, "mean_angstrom": 3.09, "film_atoms": 10, "film_atoms_near_the_least": 1, "near_means_within_angstrom": 0.35}, "Ni–Mo": {"least_angstrom": 2.3, "mean_angstrom": 2.5, "film_atoms": 10, "film_atoms_near_the_least": 8, "near_means_within_angstrom": 0.35}, "Ni–C": {"least_angstrom": 2.96, "mean_angstrom": 3.4, "film_atoms": 10, "film_atoms_near_the_least": 4, "near_means_within_angstrom": 0.35}}, "in_the_top_angstrom_of_a_cell_of_the_bare_face": "4 Mo and 2 C", "area_angstrom2": 119.5, "film_principal_strains": [0.0678, -0.0306], "angle_as_laid_between_film_shortest_in_plane_bond_and_face_shortest_repeat_degrees": 0.0, "k_mesh": [5, 1, 1], "crystals": ["Mo₂C is indexed in Pbcn, with a = 4.718 Å, b = 6.040 Å, c = 5.197 Å, as DFT relaxed it. It started from the Materials Project's entry mp-1552, which PET-MAD relaxed first.", "NiAl is indexed in Pm-3m, with a = 2.857 Å, as DFT relaxed it. It started from the Crystallography Open Database's entry 9008802, which PET-MAD relaxed first."], "structure_relaxed_by_PET_MAD": {"cell_angstrom": [[0.0, 5.197, 0.0], [-22.993, 0.0, 0.0], [0.0, 0.0, 28.989]], "elements": ["Mo", "Mo", "Mo", "Mo", "Mo", "Mo", "Mo", "Mo", "Mo", "Mo", "Mo", "Mo", "C", "C", "C", "C", "C", "C", "C", "C", "C", "C", "C", "C", "Mo", "Mo", "Mo", "Mo", "Mo", "Mo", "Mo", "Mo", "Mo", "Mo", "Mo", "Mo", "Mo", "Mo", "Mo", "Mo", "Mo", "Mo", "Mo", "Mo", "Mo", "Mo", "Mo", "Mo", "C", "C", "C", "C", "C", "C", "C", "C", "C", "C", "C", "C", "Mo", "Mo", "Mo", "Mo", "Mo", "Mo", "Mo", "Mo", "Mo", "Mo", "Mo", "Mo", "Mo", "Mo", "Mo", "Mo", "Mo", "Mo", "Mo", "Mo", "Mo", "Mo", "Mo", "Mo", "C", "C", "C", "C", "C", "C", "C", "C", "C", "C", "C", "C", "Mo", "Mo", "Mo", "Mo", "Mo", "Mo", "Mo", "Mo", "Mo", "Mo", "Mo", "Mo", "Al", "Al", "Al", "Al", "Al", "Al", "Al", "Al", "Al", "Al", "Ni", "Ni", "Ni", "Ni", "Ni", "Ni", "Ni", "Ni", "Ni", "Ni", "Al", "Al", "Al", "Al", "Al", "Al", "Al", "Al", "Al", "Al", "Ni", "Ni", "Ni", "Ni", "Ni", "Ni", "Ni", "Ni", "Ni", "Ni", "Al", "Al", "Al", "Al", "Al", "Al", "Al", "Al", "Al", "Al", "Ni", "Ni", "Ni", "Ni", "Ni", "Ni", "Ni", "Ni", "Ni", "Ni", "Al", "Al", "Al", "Al", "Al", "Al", "Al", "Al", "Al", "Al", "Ni", "Ni", "Ni", "Ni", "Ni", "Ni", "Ni", "Ni", "Ni", "Ni"], "positions_angstrom": [[-3.366, 2.209, 5.5], [-11.03, 2.209, 5.5], [-18.694, 2.209, 5.5], [-7.199, 0.388, 5.5], [-14.864, 0.388, 5.5], [-22.528, 0.388, 5.5], [-0.824, 3.112, 6.356], [-8.489, 3.112, 6.356], [-16.153, 3.112, 6.356], [-4.656, 4.683, 6.356], [-12.32, 4.683, 6.356], [-19.985, 4.683, 6.356], [-2.696, 4.009, 5.951], [-10.36, 4.009, 5.951], [-18.025, 4.009, 5.951], [-6.528, 3.788, 5.952], [-14.193, 3.788, 5.952], [-21.857, 3.788, 5.952], [-0.053, 1.306, 7.166], [-7.717, 1.306, 7.166], [-15.382, 1.306, 7.166], [-3.885, 1.293, 7.166], [-11.549, 1.293, 7.166], [-19.214, 1.293, 7.166], [-1.97, 0.374, 7.127], [-9.634, 0.374, 7.127], [-17.299, 0.374, 7.127], [-5.802, 2.224, 7.127], [-13.467, 2.224, 7.127], [-21.131, 2.224, 7.127], [-6.932, 4.766, 8.102], [-14.597, 4.766, 8.102], [-22.261, 4.766, 8.102], [-3.101, 3.03, 8.102], [-10.766, 3.03, 8.102], [-18.43, 3.03, 8.102], [-0.57, 2.206, 8.992], [-8.235, 2.206, 8.992], [-15.899, 2.206, 8.992], [-4.404, 0.393, 8.992], [-12.068, 0.393, 8.992], [-19.732, 0.393, 8.992], [-5.556, 3.013, 9.909], [-13.221, 3.013, 9.909], [-20.885, 3.013, 9.909], [-1.724, 4.783, 9.909], [-9.388, 4.783, 9.909], [-17.053, 4.783, 9.909], [-7.485, 3.898, 9.95], [-15.149, 3.898, 9.95], [-22.814, 3.898, 9.95], [-3.652, 3.898, 9.95], [-11.317, 3.898, 9.95], [-18.981, 3.898, 9.95], [-4.817, 1.302, 10.87], [-12.484, 1.295, 10.854], [-20.139, 1.3, 10.864], [-0.98, 1.309, 10.852], [-8.636, 1.302, 10.854], [-16.308, 1.301, 10.868], [-6.735, 0.394, 10.922], [-14.41, 0.395, 10.914], [-22.064, 0.403, 10.918], [-2.91, 2.197, 10.904], [-10.569, 2.184, 10.89], [-18.229, 2.195, 10.916], [-4.063, 4.799, 11.816], [-11.727, 4.797, 11.804], [-19.37, 4.804, 11.817], [-0.218, 3.005, 11.81], [-7.883, 2.994, 11.816], [-15.55, 3.002, 11.82], [-5.323, 2.195, 12.722], [-13.015, 2.168, 12.697], [-20.648, 2.204, 12.711], [-1.467, 0.424, 12.699], [-9.122, 0.378, 12.698], [-16.799, 0.378, 12.714], [-6.474, 4.802, 13.718], [-14.11, 4.794, 13.692], [-21.756, 4.849, 13.639], [-2.616, 3.021, 13.658], [-10.278, 2.93, 13.577], [-17.939, 2.964, 13.64], [-4.544, 3.929, 13.69], [-12.207, 3.876, 13.631], [-19.853, 3.908, 13.678], [-0.669, 3.887, 13.667], [-8.375, 3.851, 13.719], [-16.001, 3.816, 13.718], [-1.89, 1.398, 14.61], [-9.572, 1.332, 14.586], [-17.236, 1.348, 14.598], [-5.769, 1.246, 14.637], [-13.425, 1.262, 14.605], [-21.048, 1.282, 14.622], [-22.932, 2.194, 14.715], [-7.657, 2.162, 14.739], [-15.292, 2.142, 14.837], [-3.761, 0.482, 14.572], [-11.461, 0.409, 14.586], [-19.108, 0.411, 14.678], [-1.12, 4.913, 15.39], [-9.009, 4.812, 15.439], [-16.499, 4.864, 15.411], [-4.924, 2.874, 15.421], [-12.475, 2.862, 15.387], [-20.251, 2.936, 15.459], [-11.254, 1.249, 17.31], [-8.976, 2.751, 17.317], [-13.648, 4.921, 16.987], [-18.176, 1.679, 17.116], [-15.878, 3.247, 17.41], [-20.5, 0.162, 17.191], [-25.106, 2.222, 16.81], [-22.681, 3.625, 17.252], [-27.414, 0.702, 17.301], [-29.719, 4.255, 17.135], [-11.242, 3.95, 17.314], [-8.942, 0.242, 17.708], [-13.63, 2.314, 17.534], [-18.259, 4.263, 17.284], [-15.835, 0.754, 17.533], [-20.45, 2.682, 17.755], [-25.194, 4.822, 17.542], [-22.839, 1.095, 17.419], [-27.308, 3.347, 17.631], [-29.708, 1.689, 17.451], [-12.43, 3.086, 19.408], [-10.187, 4.602, 19.483], [-14.752, 1.522, 19.511], [-19.31, 3.614, 19.497], [-17.067, 5.104, 19.397], [-21.726, 1.947, 19.502], [-26.25, 4.115, 19.564], [-23.952, 0.409, 19.436], [-28.561, 2.515, 19.45], [-30.806, 1.024, 19.533], [-10.139, 2.014, 19.419], [-30.843, 3.603, 19.425], [-12.479, 0.471, 19.345], [-17.084, 2.486, 19.381], [-14.737, 4.135, 19.4], [-19.353, 0.957, 19.405], [-23.984, 3.007, 19.347], [-21.657, 4.579, 19.364], [-26.217, 1.504, 19.371], [-28.571, 5.127, 19.353], [-11.299, 1.22, 21.469], [-9.0, 2.779, 21.469], [-13.599, 4.858, 21.469], [-18.197, 1.74, 21.469], [-15.898, 3.299, 21.469], [-20.497, 0.18, 21.469], [-25.095, 2.26, 21.469], [-22.796, 3.819, 21.469], [-27.395, 0.7, 21.469], [-29.694, 4.338, 21.469], [-11.299, 3.819, 21.469], [-9.0, 0.18, 21.469], [-13.599, 2.26, 21.469], [-18.197, 4.338, 21.469], [-15.898, 0.7, 21.469], [-20.497, 2.779, 21.469], [-25.095, 4.858, 21.469], [-22.796, 1.22, 21.469], [-27.395, 3.299, 21.469], [-29.694, 1.74, 21.469], [-12.449, 3.039, 23.489], [-10.15, 4.598, 23.489], [-14.748, 1.48, 23.489], [-19.347, 3.559, 23.489], [-17.048, 5.118, 23.489], [-21.646, 2.0, 23.489], [-26.245, 4.079, 23.489], [-23.946, 0.44, 23.489], [-28.544, 2.519, 23.489], [-30.844, 0.96, 23.489], [-10.15, 2.0, 23.489], [-30.844, 3.559, 23.489], [-12.449, 0.44, 23.489], [-17.048, 2.519, 23.489], [-14.748, 4.079, 23.489], [-19.347, 0.96, 23.489], [-23.946, 3.039, 23.489], [-21.646, 4.598, 23.489], [-26.245, 1.48, 23.489], [-28.544, 5.118, 23.489]]}, "structure_relaxed_by_DFT": {"cell_angstrom": [[0.0, 5.197, 0.0], [-22.993, 0.0, 0.0], [0.0, 0.0, 28.989]], "elements": ["Mo", "Mo", "Mo", "Mo", "Mo", "Mo", "Mo", "Mo", "Mo", "Mo", "Mo", "Mo", "C", "C", "C", "C", "C", "C", "C", "C", "C", "C", "C", "C", "Mo", "Mo", "Mo", "Mo", "Mo", "Mo", "Mo", "Mo", "Mo", "Mo", "Mo", "Mo", "Mo", "Mo", "Mo", "Mo", "Mo", "Mo", "Mo", "Mo", "Mo", "Mo", "Mo", "Mo", "C", "C", "C", "C", "C", "C", "C", "C", "C", "C", "C", "C", "Mo", "Mo", "Mo", "Mo", "Mo", "Mo", "Mo", "Mo", "Mo", "Mo", "Mo", "Mo", "Mo", "Mo", "Mo", "Mo", "Mo", "Mo", "Mo", "Mo", "Mo", "Mo", "Mo", "Mo", "C", "C", "C", "C", "C", "C", "C", "C", "C", "C", "C", "C", "Mo", "Mo", "Mo", "Mo", "Mo", "Mo", "Mo", "Mo", "Mo", "Mo", "Mo", "Mo", "Al", "Al", "Al", "Al", "Al", "Al", "Al", "Al", "Al", "Al", "Ni", "Ni", "Ni", "Ni", "Ni", "Ni", "Ni", "Ni", "Ni", "Ni", "Al", "Al", "Al", "Al", "Al", "Al", "Al", "Al", "Al", "Al", "Ni", "Ni", "Ni", "Ni", "Ni", "Ni", "Ni", "Ni", "Ni", "Ni", "Al", "Al", "Al", "Al", "Al", "Al", "Al", "Al", "Al", "Al", "Ni", "Ni", "Ni", "Ni", "Ni", "Ni", "Ni", "Ni", "Ni", "Ni", "Al", "Al", "Al", "Al", "Al", "Al", "Al", "Al", "Al", "Al", "Ni", "Ni", "Ni", "Ni", "Ni", "Ni", "Ni", "Ni", "Ni", "Ni"], "positions_angstrom": [[-3.366, 2.209, 5.5], [-11.03, 2.209, 5.5], [-18.694, 2.209, 5.5], [-7.199, 0.388, 5.5], [-14.864, 0.388, 5.5], [-22.528, 0.388, 5.5], [-0.824, 3.112, 6.356], [-8.489, 3.112, 6.356], [-16.153, 3.112, 6.356], [-4.656, 4.683, 6.356], [-12.32, 4.683, 6.356], [-19.985, 4.683, 6.356], [-2.696, 4.009, 5.951], [-10.36, 4.009, 5.951], [-18.025, 4.009, 5.951], [-6.528, 3.788, 5.952], [-14.193, 3.788, 5.952], [-21.857, 3.788, 5.952], [-0.053, 1.306, 7.166], [-7.717, 1.306, 7.166], [-15.382, 1.306, 7.166], [-3.885, 1.293, 7.166], [-11.549, 1.293, 7.166], [-19.214, 1.293, 7.166], [-1.97, 0.374, 7.127], [-9.634, 0.374, 7.127], [-17.299, 0.374, 7.127], [-5.802, 2.224, 7.127], [-13.467, 2.224, 7.127], [-21.131, 2.224, 7.127], [-6.932, 4.766, 8.102], [-14.597, 4.766, 8.102], [-22.261, 4.766, 8.102], [-3.101, 3.03, 8.102], [-10.766, 3.03, 8.102], [-18.43, 3.03, 8.102], [-0.57, 2.206, 8.992], [-8.235, 2.206, 8.992], [-15.899, 2.206, 8.992], [-4.404, 0.393, 8.992], [-12.068, 0.393, 8.992], [-19.732, 0.393, 8.992], [-5.556, 3.013, 9.909], [-13.221, 3.013, 9.909], [-20.885, 3.013, 9.909], [-1.724, 4.783, 9.909], [-9.388, 4.783, 9.909], [-17.053, 4.783, 9.909], [-7.485, 3.898, 9.95], [-15.149, 3.898, 9.95], [-22.814, 3.898, 9.95], [-3.652, 3.898, 9.95], [-11.317, 3.898, 9.95], [-18.981, 3.898, 9.95], [-4.811, 1.3, 10.876], [-12.482, 1.292, 10.87], [-20.133, 1.295, 10.872], [-0.975, 1.315, 10.866], [-8.635, 1.313, 10.867], [-16.301, 1.308, 10.875], [-6.739, 0.416, 10.894], [-14.414, 0.415, 10.895], [-22.066, 0.428, 10.888], [-2.915, 2.178, 10.888], [-10.576, 2.165, 10.875], [-18.232, 2.178, 10.886], [-4.07, 4.786, 11.808], [-11.72, 4.785, 11.797], [-19.381, 4.786, 11.809], [-0.22, 3.022, 11.804], [-7.879, 3.01, 11.818], [-15.555, 3.022, 11.821], [-5.348, 2.197, 12.724], [-13.036, 2.185, 12.7], [-20.664, 2.201, 12.706], [-1.509, 0.437, 12.702], [-9.146, 0.396, 12.692], [-16.824, 0.402, 12.709], [-6.518, 4.807, 13.719], [-14.149, 4.808, 13.664], [-21.795, 4.844, 13.594], [-2.649, 3.013, 13.608], [-10.315, 2.941, 13.526], [-17.981, 2.98, 13.588], [-4.569, 3.943, 13.687], [-12.234, 3.906, 13.628], [-19.886, 3.934, 13.675], [-0.712, 3.887, 13.647], [-8.414, 3.844, 13.694], [-16.048, 3.84, 13.707], [-1.929, 1.393, 14.617], [-9.62, 1.34, 14.572], [-17.291, 1.364, 14.571], [-5.805, 1.268, 14.627], [-13.458, 1.287, 14.605], [-21.104, 1.289, 14.606], [-22.986, 2.202, 14.695], [-7.707, 2.175, 14.74], [-15.341, 2.174, 14.805], [-3.801, 0.484, 14.595], [-11.507, 0.438, 14.589], [-19.17, 0.433, 14.683], [-1.125, 4.91, 15.371], [-9.021, 4.816, 15.409], [-16.537, 4.895, 15.388], [-4.934, 2.888, 15.401], [-12.515, 2.899, 15.378], [-20.292, 2.929, 15.438], [-11.303, 1.294, 17.277], [-9.018, 2.789, 17.273], [-13.689, 4.921, 16.998], [-18.215, 1.697, 17.126], [-15.921, 3.26, 17.363], [-20.54, 0.186, 17.179], [-25.149, 2.268, 16.824], [-22.705, 3.618, 17.223], [-27.48, 0.765, 17.277], [-29.757, 4.307, 17.074], [-11.233, 4.025, 17.196], [-8.98, 0.304, 17.655], [-13.701, 2.276, 17.475], [-18.295, 4.292, 17.218], [-15.865, 0.779, 17.474], [-20.475, 2.72, 17.721], [-25.3, 4.863, 17.468], [-22.887, 1.088, 17.344], [-27.383, 3.407, 17.593], [-29.759, 1.717, 17.394], [-12.447, 3.086, 19.311], [-10.211, 4.596, 19.41], [-14.768, 1.505, 19.455], [-19.308, 3.619, 19.436], [-17.088, 5.107, 19.328], [-21.749, 1.916, 19.429], [-26.255, 4.1, 19.505], [-23.98, 0.402, 19.354], [-28.592, 2.515, 19.391], [-30.812, 1.024, 19.469], [-10.15, 1.999, 19.372], [-30.868, 3.62, 19.342], [-12.499, 0.473, 19.282], [-17.084, 2.481, 19.329], [-14.755, 4.13, 19.335], [-19.381, 0.971, 19.346], [-24.004, 2.998, 19.27], [-21.68, 4.555, 19.309], [-26.252, 1.509, 19.313], [-28.582, 5.125, 19.293], [-11.296, 1.192, 21.395], [-8.997, 2.751, 21.395], [-13.596, 4.83, 21.395], [-18.194, 1.711, 21.395], [-15.895, 3.271, 21.395], [-20.494, 0.152, 21.395], [-25.092, 2.231, 21.395], [-22.793, 3.79, 21.395], [-27.392, 0.672, 21.395], [-29.691, 4.31, 21.395], [-11.297, 3.79, 21.395], [-8.997, 0.152, 21.395], [-13.596, 2.231, 21.395], [-18.195, 4.31, 21.395], [-15.895, 0.672, 21.395], [-20.494, 2.751, 21.395], [-25.093, 4.83, 21.395], [-22.793, 1.192, 21.395], [-27.392, 3.271, 21.395], [-29.691, 1.711, 21.395], [-12.446, 3.011, 23.415], [-10.147, 4.57, 23.415], [-14.746, 1.452, 23.415], [-19.344, 3.53, 23.415], [-17.045, 5.09, 23.415], [-21.644, 1.971, 23.415], [-26.242, 4.05, 23.415], [-23.943, 0.412, 23.415], [-28.542, 2.491, 23.415], [-30.841, 0.932, 23.415], [-10.147, 1.971, 23.415], [-30.841, 3.53, 23.415], [-12.446, 0.412, 23.415], [-17.045, 2.491, 23.415], [-14.746, 4.05, 23.415], [-19.344, 0.932, 23.415], [-23.943, 3.011, 23.415], [-21.644, 4.57, 23.415], [-26.242, 1.451, 23.415], [-28.542, 5.09, 23.415]]}, "run_times": ["search of a film's placings with PET-MAD (188 atoms): 239 s on 16 vCPUs (AMD EPYC).", "r²SCAN+rVV10 relaxation of a slab, 5 runs (80 to 188 atoms): 85 to 495 s each on 16 vCPUs (AMD EPYC)."]}